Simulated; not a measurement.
{"formula": "WNiP2", "space_group": "P6_3/mmc", "property": "electron–phonon coupling and superconductivity", "method": {"name": "Harmonic phonons and their coupling to the electrons by linear response in PBEsol, with spin–orbit coupling, and then the isotropic Eliashberg equations, with an assumed μ* of 0.13, the conventional value (arXiv:cond-mat/9604124), which we take at the phonons' root mean square energy", "program": "dft", "known_error": "In our tests on 11 heavy superconductors it gave 0.4 to 3.4 times the measured transition temperatures, and typically 0.8 times."}, "notes": ["The mesh of phonons stands for a supercell 11 Å wide. The electrons' smearing of 0.4 eV, with which the phonons were calculated, can hide a weak charge-density wave. For the sums over the Fermi surface, the phonons and their coupling were interpolated onto a much denser mesh.", "With an eighth of the points on the mesh for the Fermi surface, λ comes out within 1%. The full mesh's density of states is within 3% of the converged one. The phonons' own mesh wasn't refined. At q = (0, 0, 0.5) and q = (0.5, 0, 0.5) in the reciprocal axes of the cell that is given, where a distortion would double the primitive cell, the phonons are merely interpolated, so an instability there could be missed.", "A transition temperature of zero means that none was found down to 0.1 K.", "It's in PBEsol since we don't run r²SCAN's linear response with spin–orbit coupling."], "caution": "Some of these results are doubtful; see the notes after them.", "structure": {"cell": {"a": 3.331, "c": 11.174}, "sites": [["W", "2b", 0, 0, 0.25], ["Ni", "2a", 0, 0, 0], ["P", "4f", "1/3", "2/3", 0.1127]], "relaxed_in": "r²SCAN", "starting_structure": "a calculated one from the Materials Project"}, "values": {"electron_phonon_coupling_lambda": 0.3, "lambda_by_the_element_that_moves": {"W": 0.16, "Ni": 0.05, "P": 0.08}, "three_lowest_branches_share_of_lambda_percent": 50, "most_strongly_coupled_share_of_the_zone_that_gives_half_of_lambda_percent": 40, "superconducting_temperature_K": 0.0, "superconducting_temperature_at_other_mu_star_K": {"0.10": 0, "0.16": 0}, "superconducting_temperature_anisotropic_K": 0.0, "sommerfeld_coefficient_with_phonon_enhancement_mJ_per_K2_per_mol_of_formula_units": 3.1, "states_of_both_spins_at_fermi_level_per_eV_per_atom": 0.25, "plasma_energy_eV": 3.5, "root_mean_square_fermi_speed_1e6_m_per_s": 0.5, "coupling_weighted_logarithmic_mean_phonon_energy_meV": 18, "coupling_weighted_root_mean_square_phonon_energy_meV": 24, "lambda_times_mean_square_phonon_energy_meV2": 180, "phonon_energy_below_which_half_of_lambda_lies_meV": 14, "highest_phonon_energy_meV": 54}, "ground_state": {"method": "r²SCAN", "program": "dft", "energy_above_hull_meV_per_atom": 0, "magnetic_order": "none"}, "notes_on_the_results": {"notes": ["The values aren't for the structure given, but for the one to which it relaxes again in PBEsol without spin–orbit coupling, where its volume is 1.7% smaller.", "The remaining notes are on the crystal's structure and ground state.", "Learned potentials relaxed some other structures of this formula and put them higher, and DFT didn't calculate them, so one may still be lower."]}, "run_times": {"this_property": ["PBEsol single point, 2 runs (8 atoms): 4 s (1,125 k-points) and 6 s (98 k-points) on 4 vCPUs.", "PBEsol relaxation (8 atoms, 484 k-points, 5 steps): 17 s on 4 vCPUs (Intel Xeon).", "PBEsol+SOC DFPT electron–phonon coupling with its ground state, Boltzmann resistivity and Eliashberg equations (8 atoms, 432 k-points, 16-point q-mesh, 8,192-point fine k- and q-mesh): 74 min on 60 vCPUs (Intel Xeon).", "Together these used 74 vCPU-hours."]}}